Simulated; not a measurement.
{"title": "A matched pair for the selective deposition of W: WF₆, with SiMe₂(NMe₂)₂ as the inhibitor, on TiN(100) and on Al₂O₃", "precursor": "WF₆ [tungsten hexafluoride]", "inhibitor": "SiMe₂(NMe₂)₂ [bis(dimethylamino)dimethylsilane]", "co-reactant": "H₂ [hydrogen]", "series": ["Selective deposition: each precursor, after SiMe₂(NMe₂)₂ [bis(dimethylamino)dimethylsilane], on two surfaces. The first is bare TiN(100), and the second is amorphous Al₂O₃ with 7.2 OH per nm²", "Selective deposition: WF₆ [tungsten hexafluoride], after each inhibitor, on two surfaces. The first is bare TiN(100), and the second is amorphous Al₂O₃ with 7.2 OH per nm²"], "method": "Plane-wave PAW DFT, on periodic slabs. Learned potentials quenched any glass and proposed the poses and paths, and r²SCAN+rVV10 refined the lowest, so it gives the structures, bond lengths and charges. The other functionals' energies are single points on those structures, with hybrids only where the slab has a gap. A lower pose or path may exist, and only a few sorts of first reaction were searched. On a layer those were up to three sorts at what is left of the surface, and one attack on the inhibitor.", "known_errors": "Such calculations failed our test of whether they predict a measured selectivity. A kinetic rule, which we fixed beforehand, turned their energies into a call of growth on one surface, on the other, or with no selectivity. It was right for 22 of 50 published cases (44%), where always saying “no selectivity” is right for 25. Of the 25 selective cases it got 6 and had 3 backwards, and it called 9 of the other 25 selective. Where all the functionals agreed it was right for 19 of 38. On 24 further cases it got 11, as does that same guess. This tests the slabs, the energies and that rule together, and says nothing of any one energy's accuracy. The simpler comparisons of rates that are given here weren't tested themselves, and neither they nor the methods' agreement should be read as a forecast of whether or where a film grows. Each surface is one small, ideal patch, which is taken to stay as it is. A rate is that of the most reactive site that was found, however scarce, so a face with few such sites can seem as reactive as one with many. Steps, grain boundaries, dirt, later reactions, the precursor's decomposition in the gas and the growth of nuclei are left out, so a ratio of first steps' rates isn't a film's selectivity. This method's transition states missed our check against measurements: r²SCAN+rVV10 put 18 of 19, mostly of small molecules on silicon and metals, lower against the gas than experiments do, and was off by 0.38 eV on average (76% of their mean size, or 3.7 decades in a rate at 250 °C), and rev-vdW-DF2 by 0.30 eV (59%). A second check judged r²SCAN+rVV10's mean errors by pass marks that we fixed beforehand. Its measurements are mostly of small molecules, and its desorptions mostly of weakly bound ones, near 200 K. The 55 free-energy barriers to desorption from metals were 22% off, mostly too high, which passes, but is no better than guessing one value for all (rev-vdW-DF2 was 30% off, mostly too low, and misses). Without Au and Ag r²SCAN+rVV10's error is 32%, which would miss. The 31 on bare oxides and graphite were 18% off, which passes (rev-vdW-DF2 was 29% off, and misses). The 20 prefactors of desorption were 1.5 decades off, mostly too high, which only just passes, but is no better than guessing one value for all. The 16 free-energy barriers to a first reaction on metals were 26% off, mostly too low, which misses (rev-vdW-DF2 was 26% off, mostly too low, and misses). The 14 free-energy barriers to a layer's decomposition on metals were 51% off, mostly too high, which misses, and is no better than guessing one value for all (rev-vdW-DF2 was 50% off, and misses). The worst was four times too high, in a perfect layer that left its fragments no free site, and 3 more layers gave no value. The 10 chances that a precursor reacts at a collision were 4.2 decades off, too high in 8, which misses, and is no better than guessing one value for all (rev-vdW-DF2 was 4.0 decades off, too high in 8, and misses). About half of those references are our estimates from the dose that saturates a face, whereas the calculation is for its best site. The 12 chances that H₂ or CH₄ reacts at a collision with a metal were 1.6 decades off, too high in 12, which passes (rev-vdW-DF2 was 1.0 decades off, too high in 10, and passes). The 43 full layers' densities were 27% off, which misses. On metals the outcome was right for 42 of 43 molecules that react on heating, and 18 of 27 that leave whole, which misses. Another 5 of its slowest cases hadn't ended. No rate was checked for a precursor of Mo, Ru or Hf, on a native oxide, or for any precursor on a layer. The Al₂O₃ slab isn't in its lowest form. The values here count from the slab as it was prepared, unless they say otherwise.", "definitions": "Energies are electronic ones, in eV, with no zero-point term. A binding energy, a top and a reaction energy count from the surface and the molecule apart, and are negative where they lie lower. A reaction's top is its highest saddle, or what stands in for one, and its products may lie higher still. Its barrier is that top above the whole molecule's bound state, as it's given. No barrier was searched between that state and the gas or a path's start, so the desorption barrier is taken as the binding's size. A reaction's values are those of the site where its path was followed, and its product may lie lower at another. A table of the fastest reaction's rates takes each method's own fastest at each temperature. But on a layer each reaction's way in from the gas was followed too, and gives the top where it's the harder step. A layer's loss counts from the intact layer, with any co-reactant apart. It's that of one of the better-held molecules, so a weaker one may go sooner, and the last ones later. A method that has no value for it is given r²SCAN+rVV10's in the fates. Those and the uptakes are a freshly dosed layer's, before any co-reactant. A star marks what is bound to the surface, and ·H a molecule or ligand that has taken up a hydrogen.", "rates": {"about": "Rates are by transition-state theory, from each named method's energies on r²SCAN+rVV10's structures, with a value for each temperature. The spread is the range of the methods' logarithms. rev-vdW-DF2 and optB88-vdW are close kin, so their agreement shows little. Gases are ideal, with their translation, rigid rotation, symmetry number and spin. Calculated vibrations are r²SCAN+rVV10's harmonic ones, of the whole molecule and of the surface's light atoms that it engages. A small imaginary one counts as real, and any under 50 cm⁻¹ is raised to that. Vibrations from the clean face are r²SCAN+rVV10's harmonic ones for the same sort of state without the inhibitor, so they leave out any entropy that crowding takes. Estimated vibrations come from a rule of ours, which turns a gas's rigid motions into soft vibrations and is fitted to calculated ones, so their prefactors are only typical ones. On 919 calculated states, most of them outside that fit, it misses the free energy's thermal part by 12% on average (about 13-fold in a rate at 280 °C), and by far more with bulky ligands, so it's shifted to match a like calculated state where there is one. Every site is taken to cover 0.2 nm², to match the calculated one, to ignore its neighbours and to trap each molecule that strikes it while it's empty. Desorption follows from that by detailed balance. “At once” marks a constant over kT/h, about 10¹³ s⁻¹, where this theory fails and no spread is given. A reaction's rate is how fast an unreacted site is converted for good, if that were its only reaction. A product can fall back until its by-product leaves, or until a further step uses it up, which is assumed to take a second. Only the time that a site spends unreacted is counted, so a rate can exceed that step's. A layer's group that leaves as a molecule counts as lost only once it's in the gas. An H atom that splits off an arriving molecule on a metal is assumed not to return. The rate includes the wait for a molecule, so it can't exceed the collisions, and methods that all reach that limit may still differ on the barrier. Tunnelling, other conformers and a weakly bound molecule's free gliding are left out, so the spread isn't the whole error. These are single steps on an ideal face, and not rates of growth.", "celsius": [250, 400, 550], "pressures_Pa": {"precursor": 10, "inhibitor": 100, "co-reactant": 100}}, "surfaces": {"TiN(100)": {"is": "bare TiN(100)", "work_function_eV": {"r²SCAN+rVV10": 2.79}}, "Al₂O₃": {"is": "amorphous Al₂O₃ with 7.2 OH per nm²", "note": "This is one patch of 1.1 nm² of one glass, whose sites differ from each other and from other patches'.", "slab's_band_edges_from_the_vacuum_eV": {"r²SCAN+rVV10": {"highest_filled": -6.72, "lowest_empty": -2.14}, "HSE06-D3(BJ)": {"highest_filled": -7.6, "lowest_empty": -1.92}}}}, "precursor_on_the_clean_surfaces": {"TiN(100)": {"whole_molecule": {"held_by": "1 bond between its W and the face's N and 4 bonds between its F and the face's Ti", "shortest_distances_Å": {"its W to the face's N": 2.05, "its F to the face's Ti": 2.03}, "its_most_stretched_bond": "W–F, by 13%", "bader_charge_of_the_bound_molecule_e": -1.38, "binding_energy_eV": {"r²SCAN+rVV10": -3.66, "rev-vdW-DF2": -2.94, "optB88-vdW": -3.18, "spread": "0.72 eV (20%)"}, "vibrations": "calculated", "desorption": {"log10_prefactor_per_second_at_400_C": 17.7, "log10_rate_constant_per_second": {"r²SCAN+rVV10": [-16.3, -8.7, -3.9], "rev-vdW-DF2": [-9.4, -3.3, 0.5], "optB88-vdW": [-11.7, -5.1, -1.0], "spread": [6.9, 5.4, 4.4]}}}, "fastest_reaction_by_r²SCAN+rVV10_at_400_C": {"equation": "WF₆ → WF₅* + F*", "sort": "scission of its W–F bond", "lengths_at_its_top_Å": {"W–F, parting": 2.82}, "bader_charge_of_the_gas's_atoms_at_its_end_e": -1.73, "reaction_energy_eV": {"r²SCAN+rVV10": -4.99, "rev-vdW-DF2": -4.08, "optB88-vdW": -4.39, "spread": "0.91 eV (18%)"}, "vibrations": "calculated", "log10_prefactor_per_second_at_400_C": 13.1}}, "Al₂O₃": {"cell": "1.11 nm², 111 atoms before the gas, 1×1 k-points and 570 eV", "doubts": ["Some of these results are doubtful; see the notes after them."], "whole_molecule": {"held_by": "1 bond between its W and the face's O, 1 bond between its F and the face's Al and 4 hydrogen bonds between its F and the face's H", "shortest_distances_Å": {"its W to the face's O": 1.77, "its F to the face's Al": 1.92, "its F to the face's H": 1.41}, "its_most_stretched_bond": "W–F, by 14%", "bader_charge_of_the_bound_molecule_e": -0.68, "binding_energy_eV": {"r²SCAN+rVV10": -1.97, "rev-vdW-DF2": -1.42, "optB88-vdW": -1.66, "HSE06-D3(BJ)": -1.86, "ωB97M-V": -2.02, "spread": "0.60 eV (30%)"}, "vibrations": "calculated", "desorption": {"log10_prefactor_per_second_at_400_C": 18.4, "log10_rate_constant_per_second": {"r²SCAN+rVV10": [0.9, 4.8, 7.3], "rev-vdW-DF2": [6.2, 8.9, 10.6], "optB88-vdW": [3.9, 7.2, 9.2], "HSE06-D3(BJ)": [1.9, 5.6, 7.9], "ωB97M-V": [0.4, 4.5, 7.0], "spread": [5.8, 4.4, 3.6]}}}, "fastest_reaction_by_r²SCAN+rVV10_at_400_C": {"equation": "O–H* + WF₆ → O–WF₅* + HF", "doubts": ["Its top is the highest structure on the lowest way through all that DFT's search calculated, and may be no true saddle.", "Some of these results are doubtful; see the notes after them."], "sort": "exchange of its F with the face's O–H", "lengths_at_its_top_Å": {"O–H, parting": 1.32, "H–F, forming": 1.05, "W–O, forming": 1.91}, "reaction_energy_with_the_by_product_in_the_gas_eV": {"r²SCAN+rVV10": -1.24, "rev-vdW-DF2": -1.05, "optB88-vdW": -1.21, "HSE06-D3(BJ)": -1.45, "ωB97M-V": -1.34, "spread": "0.40 eV (32%)"}, "desorption_barrier_of_the_by_product_eV": {"r²SCAN+rVV10": 0.55, "rev-vdW-DF2": 0.49, "optB88-vdW": 0.52, "HSE06-D3(BJ)": 0.48, "ωB97M-V": 0.48, "spread": "0.07 eV (13%)"}, "vibrations": "calculated", "log10_prefactor_per_second_at_400_C": 13.9, "notes_on_the_results": {"doubts": ["An approximate top stands in for its transition state, so its rate is rough."]}}, "other_reactions": [{"equation": "WF₆ → WF₅* + F*", "doubts": ["Some of these results are doubtful; see the notes after them."], "r²SCAN+rVV10": {"reaction_energy_eV": -1.61}, "notes_on_the_results": {"doubts": ["At 400 °C its product mostly falls back.", "Its saddle is very loose, or another motion's."]}}], "notes_on_the_results": {"doubts": ["2 of the face's protons moved to, or well towards, another atom under the bound molecule. The binding includes that, and no barrier to it was searched for."]}}}, "inhibitor_on_the_clean_surfaces": {"TiN(100)": {"whole_molecule": {"held_by": "2 bonds between its N and the face's Ti", "shortest_distances_Å": {"its N to the face's Ti": 2.5}, "its_most_stretched_bond": "Si–N, by 4%", "bader_charge_of_the_bound_molecule_e": -0.07, "binding_energy_eV": {"r²SCAN+rVV10": -1.43, "rev-vdW-DF2": -1.17, "optB88-vdW": -1.4, "spread": "0.26 eV (18%)"}, "vibrations": "calculated", "desorption": {"log10_prefactor_per_second_at_400_C": 20.2, "log10_rate_constant_per_second": {"r²SCAN+rVV10": [7.8, 10.6, 12.3], "rev-vdW-DF2": [10.3, 12.5, "at once"], "optB88-vdW": [8.2, 10.9, 12.6], "spread": [2.5, 1.9, null]}}}, "fastest_reaction_by_r²SCAN+rVV10_at_400_C": {"equation": "SiMe₂(NMe₂)₂ → SiMe₂(NMe₂)* + NMe₂*", "doubts": ["Some of these results are doubtful; see the notes after them."], "sort": "scission of its Si–NMe₂ bond", "lengths_at_its_top_Å": {"Si–N, parting": 2.28}, "bader_charge_of_the_gas's_atoms_at_its_end_e": 0.17, "reaction_energy_eV": {"r²SCAN+rVV10": -1.52, "rev-vdW-DF2": -1.19, "optB88-vdW": -1.42, "spread": "0.33 eV (22%)"}, "vibrations": "calculated", "log10_prefactor_per_second_at_400_C": 11.1, "notes_on_the_results": {"doubts": ["By r²SCAN+rVV10 at 400 °C its product mostly falls back, so its rate rests on the assumed further step, and would be higher if that is quicker.", "Its reaction energy is that of a lower form of the product, to which no way was calculated."]}}, "other_reactions": [{"equation": "SiMe₂(NMe₂)₂ → C₆H₁₇N₂Si* + H*, by C–H scission, with the H going to the face's N", "r²SCAN+rVV10": {"reaction_energy_eV": -0.26}, "notes_on_the_results": {"doubts": ["At 400 °C its product mostly falls back."]}}, {"equation": "SiMe₂(NMe₂)₂ → C₆H₁₇N₂Si* + H*, by C–H scission, on the face's metal atoms", "r²SCAN+rVV10": {"reaction_energy_eV": -1.25}}]}, "Al₂O₃": {"cell": "1.11 nm², 111 atoms before the gas, 1×1 k-points and 540 eV", "whole_molecule": {"held_by": "1 bond between its N and the face's Al and 1 hydrogen bond between its N and the face's H", "shortest_distances_Å": {"its N to the face's Al": 2.14, "its N to the face's H": 1.72}, "its_most_stretched_bond": "Si–N, by 6%", "bader_charge_of_the_bound_molecule_e": 0.06, "binding_energy_eV": {"r²SCAN+rVV10": -1.41, "rev-vdW-DF2": -1.26, "optB88-vdW": -1.57, "HSE06-D3(BJ)": -1.4, "ωB97M-V": -1.52, "spread": "0.31 eV (22%)"}, "vibrations": "calculated", "desorption": {"log10_prefactor_per_second_at_400_C": 20.9, "log10_rate_constant_per_second": {"r²SCAN+rVV10": [8.9, 11.6, "at once"], "rev-vdW-DF2": [10.3, 12.7, "at once"], "optB88-vdW": [7.4, 10.4, 12.3], "HSE06-D3(BJ)": [9.0, 11.6, "at once"], "ωB97M-V": [7.8, 10.7, 12.5], "spread": [2.9, 2.3, null]}}}, "fastest_reaction_by_r²SCAN+rVV10_at_400_C": {"equation": "O–H* + SiMe₂(NMe₂)₂ → O–SiMe₂(NMe₂)* + HNMe₂", "sort": "exchange of its NMe₂ with the face's O–H", "lengths_at_its_top_Å": {"O–H, parting": 1.28, "H–N, forming": 1.19, "Si–O, forming": 2.71}, "desorption_barrier_of_the_by_product_eV": {"r²SCAN+rVV10": 0.49, "rev-vdW-DF2": 0.39, "optB88-vdW": 0.53, "HSE06-D3(BJ)": 0.47, "ωB97M-V": 0.49, "spread": "0.14 eV (29%)"}, "vibrations": "calculated", "log10_prefactor_per_second_at_400_C": 11.6}, "other_reactions": [{"equation": "SiMe₂(NMe₂)₂ → SiMe₂(NMe₂)* + NMe₂*, with one of the face's OH pulled off it and onto the Si in the product's settled form, so that the unit has no bond to the face", "doubts": ["Some of these results are doubtful; see the notes after them."], "r²SCAN+rVV10": {"reaction_energy_eV": -1.44}, "notes_on_the_results": {"doubts": ["One of its bonds parts where no saddle was located, so its saddle is that of another stage.", "Its product is a neutral SiC₄H₁₃NO with no bond to the face, which could desorb. That wasn't calculated, so its rate isn't that of anything's staying, and leaves out any escape before that product falls back.", "Its reaction energy is that of a lower form of the product, to which no way was calculated."]}}]}}, "inhibitor_layers": {"TiN(100)": {"form": "a layer of SiC₄H₁₂N and C₂H₆N from SiMe₂(NMe₂)₂, held by Si–N and N–Ti bonds (SiMe₂(NMe₂)₂ → SiC₄H₁₂N* + C₂H₆N*)", "molecules_in_the_cell": 2, "molecules_per_nm2": 1.1, "height_Å": 4.0, "bonds_to_the_face_of_its_largest_fragment": {"Si–N": {"for_each_molecule": 1.0, "mean_Å": 1.73}, "N–Ti": {"for_each_molecule": 1.0, "mean_Å": 2.36}}, "share_of_the_face_hidden_from_above": 0.72, "widest_opening_from_above_Å": 2.9, "widest_opening_with_one_missing_Å": 9.0, "energy_of_adding_the_first_eV": {"r²SCAN+rVV10": -1.53, "rev-vdW-DF2": -1.19, "optB88-vdW": -1.41, "spread": "0.34 eV (22%)"}, "loss_by_heat": {"equation": "C₄H₁₂NSi* → CH₃* + C₃H₉NSi*", "doubts": ["Only the scission of one of each molecule's Si–C bonds was searched. Its other bonds may part far sooner.", "Some of these results are doubtful; see the notes after them."], "reaction_energy_eV": {"r²SCAN+rVV10": 1.44, "rev-vdW-DF2": 1.49, "optB88-vdW": 1.44, "spread": "0.05 eV (3%)"}, "vibrations": "calculated and estimated", "log10_rate_of_crossing_its_top_per_molecule_per_second": {"r²SCAN+rVV10": [-3.3, 0.3, 2.7], "rev-vdW-DF2": [-3.5, 0.2, 2.5], "optB88-vdW": [-3.6, 0.1, 2.4], "spread": [0.3, 0.2, 0.3]}, "notes_on_the_results": {"doubts": ["By r²SCAN+rVV10 at 400 °C its product mostly falls back, so its rate of crossing is an upper limit on its decomposing by this path.", "In C₄H₁₂NSi* → CH₃* + C₃H₉NSi* nothing was followed to the gas. Its products lie where the path ended, which may be far above their lowest places. So the molecule may decompose nearly as fast as it crosses that top."]}}, "loss_by_H₂": {"equation": "C₄H₁₂NSi* + H₂ → C₄H₁₃NSi + H*", "reaction_energy_with_the_by_product_in_the_gas_eV": {"r²SCAN+rVV10": 2.09, "rev-vdW-DF2": 1.86, "optB88-vdW": 2.05, "spread": "0.23 eV (11%)"}, "vibrations": "calculated", "log10_rate_per_molecule_per_second": {"r²SCAN+rVV10": [-19.1, -14.0, -10.7], "rev-vdW-DF2": [-18.4, -13.4, -10.2], "optB88-vdW": [-18.4, -13.4, -10.2], "spread": [0.7, 0.6, 0.5]}, "notes_on_the_results": {"doubts": ["Bonds other than its own changed too, and the energies include that."]}}}, "Al₂O₃": {"form": "a layer of SiC₄H₁₂N from SiMe₂(NMe₂)₂, held by Si–O bonds, in place of some of the face's H (SiMe₂(NMe₂)₂ + H* → SiC₄H₁₂N* + C₂H₇N)", "molecules_in_the_cell": 2, "molecules_per_nm2": 1.8, "height_Å": 3.6, "bonds_to_the_face": {"Si–O": {"for_each_molecule": 1.0, "mean_Å": 1.65}}, "hydrogen_bonds": {"the face's O–H to its N": {"for_each_molecule": 1.0, "mean_Å": 2.12}}, "share_of_the_face_hidden_from_above": 0.73, "widest_opening_from_above_Å": 3.0, "widest_opening_with_one_missing_Å": 7.0, "face's_protons_left_in_the_cell": {"O–H": 6}, "energy_of_adding_the_first_eV": {"r²SCAN+rVV10": -1.49, "rev-vdW-DF2": -1.36, "optB88-vdW": -1.55, "HSE06-D3(BJ)": -1.55, "ωB97M-V": -1.46, "spread": "0.19 eV (13%)"}, "loss_by_heat": {"equation": "C₄H₁₂NOSi* + H* → C₄H₁₃NOSi", "doubts": ["Some of these results are doubtful; see the notes after them."], "note": "In r²SCAN+rVV10 its top is crossed far faster than this, and the rate is set by the escape of what leaves.", "reaction_energy_with_the_by_product_adsorbed_eV": {"r²SCAN+rVV10": 0.38, "rev-vdW-DF2": 0.32, "optB88-vdW": 0.3, "HSE06-D3(BJ)": 0.41, "ωB97M-V": 0.39, "spread": "0.11 eV (29%)"}, "reaction_energy_with_the_by_product_in_the_gas_eV": {"r²SCAN+rVV10": 1.76, "rev-vdW-DF2": 1.56, "optB88-vdW": 1.81, "HSE06-D3(BJ)": 1.86, "ωB97M-V": 1.78, "spread": "0.30 eV (17%)"}, "vibrations": "calculated", "log10_rate_per_molecule_per_second": {"r²SCAN+rVV10": [3.5, 7.0, 9.2], "rev-vdW-DF2": [5.4, 8.5, 10.4], "optB88-vdW": [3.0, 6.6, 8.8], "HSE06-D3(BJ)": [2.5, 6.2, 8.6], "ωB97M-V": [3.3, 6.9, 9.0], "spread": [2.9, 2.3, 1.8]}, "notes_on_the_results": {"doubts": ["The layer is crowded, in that its weakest molecule gains 0.3 eV less than a lone one in r²SCAN+rVV10. Any one molecule's loss can relieve that, so a fast loss may only thin the layer."]}}, "loss_by_H₂": {"equation": "C₄H₁₂NOSi* + H₂ → C₄H₁₃NOSi + H*", "doubts": ["Where a top has no imaginary vibration, its softest one is taken as the reaction's.", "Some of these results are doubtful; see the notes after them."], "reaction_energy_with_the_by_product_in_the_gas_eV": {"r²SCAN+rVV10": 2.37, "rev-vdW-DF2": 2.23, "optB88-vdW": 2.53, "HSE06-D3(BJ)": 2.31, "ωB97M-V": 2.36, "spread": "0.30 eV (13%)"}, "vibrations": "calculated", "log10_rate_per_molecule_per_second": {"r²SCAN+rVV10": [-15.1, -11.0, -8.4], "rev-vdW-DF2": [-15.1, -11.0, -8.4], "optB88-vdW": [-15.6, -11.3, -8.6], "HSE06-D3(BJ)": [-14.5, -10.5, -8.0], "ωB97M-V": [-14.6, -10.6, -8.1], "spread": [1.1, 0.8, 0.6]}, "notes_on_the_results": {"doubts": ["Its top has no imaginary vibration among the atoms that were moved, so it's very flat, or needs more of the face to move.", "The layer is crowded, in that its weakest molecule gains 0.3 eV less than a lone one in r²SCAN+rVV10. Any one molecule's loss can relieve that, so a fast loss may only thin the layer."]}}}}, "precursor_on_a_full_layer": {"TiN(100)": {"note": "These take the layer as given, though r²SCAN+rVV10 doesn't show it to stay at 400 or 550 °C.", "cell": "1.78 nm², with 214 atoms in the slab and its layer, 2×2 k-points and a cutoff of 570 eV", "not_searched": ["No further reaction was searched, since in the learned potential the precursor reacts freely with the face itself."], "whole_molecule": {"held_by": "bonding of its W to the face's N and bonding of its F to the face's Ti", "shortest_distances_Å": {"its F to the face's Ti": 2.03, "its W to the face's N": 2.1}, "height_of_its_W_above_the_undisturbed_layer's_highest_heavy_atom_Å": -0.9, "bader_charge_of_the_bound_molecule_e": -1.7, "binding_energy_eV": {"r²SCAN+rVV10": -3.47, "rev-vdW-DF2": -2.68, "optB88-vdW": -3.03, "spread": "0.79 eV (23%)"}, "vibrations": "estimated", "desorption": {"log10_prefactor_per_second_at_400_C": 17.9, "log10_rate_constant_per_second": {"r²SCAN+rVV10": [-14.9, -7.6, -3.0], "rev-vdW-DF2": [-7.3, -1.7, 1.9], "optB88-vdW": [-10.6, -4.3, -0.2], "spread": [7.6, 5.9, 4.9]}}}, "fastest_reaction_by_r²SCAN+rVV10_at_400_C": {"equation": "WF₆ → WF₅* + F*", "sort": "scission of its W–F bond", "lengths_at_its_top_Å": {"W–F, parting": 2.96}, "reaction_energy_eV": {"r²SCAN+rVV10": -4.66, "rev-vdW-DF2": -3.67, "optB88-vdW": -4.04, "spread": "0.99 eV (21%)"}, "vibrations": "from the clean face and estimated", "log10_prefactor_per_second_at_400_C": 13.3}}, "Al₂O₃": {"note": "These take the layer as given, though r²SCAN+rVV10 doesn't show it to stay at 250 or 400 or 550 °C.", "cell": "1.11 nm², with 145 atoms in the slab and its layer, 1×1 k-points and a cutoff of 570 eV", "whole_molecule": {"held_by": "no bond or hydrogen bond, going by distances", "shortest_distances_Å": {"its F to the face's H": 2.47}, "height_of_its_W_above_the_undisturbed_layer's_highest_heavy_atom_Å": 1.2, "bader_charge_of_the_bound_molecule_e": -0.08, "binding_energy_eV": {"r²SCAN+rVV10": -0.39, "rev-vdW-DF2": -0.3, "optB88-vdW": -0.49, "HSE06-D3(BJ)": -0.4, "spread": "0.19 eV (49%)"}, "vibrations": "estimated", "desorption": {"log10_rate_constant_per_second": {"r²SCAN+rVV10": ["at once", "at once", "at once"], "rev-vdW-DF2": ["at once", "at once", "at once"], "optB88-vdW": [12.2, 12.9, "at once"], "HSE06-D3(BJ)": [13.0, "at once", "at once"]}}}, "other_reactions": [{"equation": "O–[C₄H₁₂NSi]* + WF₆ → O–WF₅* + [C₄H₁₂NSi]F, where the inhibitor's group is in square brackets", "doubts": ["Some of these results are doubtful; see the notes after them."], "r²SCAN+rVV10": {"reaction_energy_with_the_by_product_in_the_gas_eV": -0.58}, "notes_on_the_results": {"doubts": ["Its saddle wasn't followed down to the reactants and the products.", "Other bonds changed too, or an inhibitor was pushed up, and the energies include that."]}}]}}, "precursor_on_a_layer_with_one_molecule_missing": {"TiN(100)": {"note": "These take the layer as given, though r²SCAN+rVV10 doesn't show it to stay at 400 or 550 °C.", "cell": "1.78 nm², with 187 atoms in the slab and its layer, 2×2 k-points and a cutoff of 570 eV", "not_searched": ["No further reaction was searched, since in the learned potential the precursor reacts freely with the face itself."], "whole_molecule": {"held_by": "bonding of its W to the face's N and bonding of its F to the face's Ti", "shortest_distances_Å": {"its F to the face's Ti": 2.04, "its W to the face's N": 2.08}, "height_of_its_W_above_the_undisturbed_layer's_highest_heavy_atom_Å": -0.9, "bader_charge_of_the_bound_molecule_e": -1.56, "binding_energy_eV": {"r²SCAN+rVV10": -3.99, "rev-vdW-DF2": -3.24, "optB88-vdW": -3.53, "spread": "0.75 eV (19%)"}, "vibrations": "estimated", "desorption": {"log10_prefactor_per_second_at_400_C": 17.9, "log10_rate_constant_per_second": {"r²SCAN+rVV10": [-19.9, -11.5, -6.2], "rev-vdW-DF2": [-12.7, -5.9, -1.6], "optB88-vdW": [-15.5, -8.1, -3.4], "spread": [7.2, 5.6, 4.6]}}}, "fastest_reaction_by_r²SCAN+rVV10_at_400_C": {"equation": "WF₆ → WF₅* + F*", "sort": "scission of its W–F bond", "lengths_at_its_top_Å": {"W–F, parting": 2.82}, "reaction_energy_eV": {"r²SCAN+rVV10": -5.09, "rev-vdW-DF2": -4.15, "optB88-vdW": -4.49, "spread": "0.94 eV (18%)"}, "vibrations": "from the clean face and estimated", "log10_prefactor_per_second_at_400_C": 13.3}}, "Al₂O₃": {"note": "These take the layer as given, though r²SCAN+rVV10 doesn't show it to stay at 250 or 400 or 550 °C.", "cell": "1.11 nm², with 128 atoms in the slab and its layer, 1×1 k-points and a cutoff of 570 eV", "doubts": ["Some of these results are doubtful; see the notes after them."], "whole_molecule": {"held_by": "bonding of its W to the face's O and hydrogen bonding of its F to the face's H", "shortest_distances_Å": {"its F to the face's H": 1.91, "its W to the face's O": 2.11}, "height_of_its_W_above_the_undisturbed_layer's_highest_heavy_atom_Å": -0.2, "bader_charge_of_the_bound_molecule_e": -0.24, "binding_energy_eV": {"r²SCAN+rVV10": -1.09, "rev-vdW-DF2": -0.77, "optB88-vdW": -0.92, "HSE06-D3(BJ)": -1.05, "spread": "0.32 eV (29%)"}, "vibrations": "estimated", "desorption": {"log10_prefactor_per_second_at_400_C": 17.7, "log10_rate_constant_per_second": {"r²SCAN+rVV10": [7.7, 10.0, 11.4], "rev-vdW-DF2": [10.8, 12.3, "at once"], "optB88-vdW": [9.4, 11.2, 12.4], "HSE06-D3(BJ)": [8.1, 10.2, 11.6], "spread": [3.1, 2.3, null]}}}, "fastest_reaction_by_r²SCAN+rVV10_at_400_C": {"equation": "O–H* + WF₆ → O–WF₅* + HF", "doubts": ["Some of these results are doubtful; see the notes after them."], "sort": "exchange of its F with the face's O–H", "lengths_at_its_top_Å": {"O–H, parting": 1.21, "H–F, forming": 1.14, "W–O, forming": 1.93}, "reaction_energy_with_the_by_product_in_the_gas_eV": {"r²SCAN+rVV10": -0.98, "rev-vdW-DF2": -0.88, "optB88-vdW": -0.99, "HSE06-D3(BJ)": -1.23, "spread": "0.35 eV (36%)"}, "desorption_barrier_of_the_by_product_eV": {"r²SCAN+rVV10": 0.8, "rev-vdW-DF2": 0.75, "optB88-vdW": 0.82, "HSE06-D3(BJ)": 0.68, "spread": "0.14 eV (17%)"}, "vibrations": "calculated and from the clean face and estimated", "log10_prefactor_per_second_at_400_C": 13.3, "notes_on_the_results": {"doubts": ["Other bonds changed too, or an inhibitor was pushed up, and the energies include that."]}}, "other_reactions": [{"doubts": ["Some of these results are doubtful; see the notes after them."], "r²SCAN+rVV10": {"reaction_energy_eV": -2.01}, "notes_on_the_results": {"doubts": ["Its top is a constrained structure, and no saddle.", "Its top is a structure with the precursor's bonds to the surface held as at the start of the learned potential's path, which was the highest point on its way in. That top, and so the barrier, are those of getting in between the inhibitors, and not of the change in bonds.", "Other bonds changed too, or an inhibitor was pushed up, and the energies include that."]}}, {"equation": "O–[C₄H₁₂NSi]* + WF₆ → O–WF₅* + [C₄H₁₂NSi]F, where the inhibitor's group is in square brackets", "doubts": ["Some of these results are doubtful; see the notes after them."], "r²SCAN+rVV10": {"reaction_energy_with_the_by_product_in_the_gas_eV": -0.58}, "notes_on_the_results": {"doubts": ["Its saddle wasn't followed down to the reactants and the products.", "Other bonds changed too, or an inhibitor was pushed up, and the energies include that."]}}], "notes_on_the_results": {"doubts": ["A proton of the surface has already moved in the bound state, from which no path was searched, so a barrier from it is an upper limit, and a rate that waits on it a lower one.", "Other bonds changed too, or an inhibitor was pushed up, and the energies include that."]}}}, "comparison": {"about": "These are calculated steps on ideal slabs, and no forecast of whether or where a film grows, even where the methods agree. A rule that we built on such steps called 22 of 50 published cases of selective deposition rightly (44%), where always saying “no selectivity” gets 25. What follows comes from the same states as the rates above. The precursor's uptake is how often an empty site gains it for at least a second. Where the bound molecule stays that long, every collision is assumed to count, less any that a calculated saddle before that state turns back. Otherwise it's the collisions times the chance of its likeliest reaction that leaves its central atom there. It has a range where a product can fall back or carry that atom off, or where the whole molecule, if it ignored its neighbours, would fill most sites but leaves within a second, as the further step that uses that state up takes a second or no time. Where r²SCAN+rVV10 has a by-product leave within that second, its calculated exit is the further step, and gives no range. By our own criterion the inhibitor stays where a lone molecule takes the layer's form within 100 s at 100 Pa, and then can't return to the gas within a second. A form that loses an H to a metal, or an acidic one to a bare metallic nitride's N or a metal's adsorbed O (whose hop to the metal is assumed), stays instead unless it's over 0.2 eV uphill in free energy, with that H adsorbed or gone as H₂ at 0.1 Pa, and always where we lack the H's energy. The layer is then taken to be complete, unless heat removes one of its molecules, or takes one over the top of a scission on a metal (other than a β hydrogen's), within a second, which may only thin it, and the precursor then has no rate. Nor has it where a form that wouldn't last crosses such a top, or loses one of two fragments other than H, sooner than it returns to the gas. Otherwise, where no form stays the surface is taken to be clean, though a few molecules may still break there, and where only another form does, whose layer wasn't calculated, the precursor has no rate. A layer is full by our own cut-off on what a further molecule gains, and a missing molecule's site is as it was before the inhibitor came. Further bonds, cross-links and reactions of a molecule's leftover ligands are left out, and only a few sorts of loss were searched. A form that has given off a by-product is assumed not to return, though on a hydroxylated oxide it might, by taking a neighbouring OH's proton.", "the_inhibitor's_fate": {"TiN(100)": {"note": "These leave out a possible way of decomposing, which wasn't searched.", "r²SCAN+rVV10": ["stays", "doesn't stay", "doesn't stay"], "rev-vdW-DF2": ["doesn't stay", "doesn't stay", "doesn't stay"], "optB88-vdW": ["stays", "doesn't stay", "doesn't stay"]}, "Al₂O₃": {"r²SCAN+rVV10": ["thins or decomposes", "thins or decomposes", "thins or decomposes"], "rev-vdW-DF2": ["thins or decomposes", "thins or decomposes", "thins or decomposes"], "optB88-vdW": ["thins or decomposes", "thins or decomposes", "thins or decomposes"], "HSE06-D3(BJ)": ["thins or decomposes", "thins or decomposes", "thins or decomposes"], "ωB97M-V": ["thins or decomposes", "thins or decomposes", "thins or decomposes"]}}, "log10_of_the_precursor's_uptake_on_TiN(100)_over_that_on_Al₂O₃": {"without the inhibitor": {"r²SCAN+rVV10": [0.1, 0.5, "0.0 to 1.1"], "rev-vdW-DF2": ["0.0 to 2.0", "0.0 to 2.6", "0.1 to 2.9"], "optB88-vdW": [0.6, "0.0 to 1.4", "0.0 to 1.9"], "spread": [1.9, 2.1, 1.8]}}, "at_400_C": {"the inhibitor": "By r²SCAN+rVV10, on TiN(100) the inhibitor doesn't stay, and on Al₂O₃ it thins or decomposes. On Al₂O₃ heat removes a better-held molecule of the layer in about 10^-7 s (C₄H₁₂NOSi* + H* → C₄H₁₃NOSi, +1.8 eV). What that leaves can differ from the calculated gap.", "without the inhibitor": "By r²SCAN+rVV10, on TiN(100) the precursor binds by 3.7 eV and stays, and is assumed to be taken up at every collision, which is an upper limit, as any barrier on its way in is left out. On Al₂O₃ the precursor is taken up by reacting (O–H* + WF₆ → O–WF₅* + HF), at very roughly 10^4 s⁻¹. On Al₂O₃ the top is approximate, so the rate is rough. On Al₂O₃ part of that reaction's way has no calculated top, so the rate may be too high. Its calculated uptake is within tenfold on the two by r²SCAN+rVV10, but left undecided between the two by rev-vdW-DF2 and optB88-vdW. It's over 1 s⁻¹ on both by all 3 methods."}}, "run_times": {"about": "Measured hours of all the calculations that this pair draws on, most of which other records share. A card is a GPU.", "programs": ["dft", "dft", "PET-MAD-S 1.6.0", "simple-dftd3 1.7"], "r²SCAN+rVV10": {"core_hours": 1482.19}, "rev-vdW-DF2": {"core_hours": 114.09}, "optB88-vdW": {"core_hours": 122.86}, "HSE06-D3(BJ)": {"core_hours": 47.72, "card_hours": 0.16}, "ωB97M-V": {"core_hours": 32.72, "card_hours": 0.24}, "searches, and other runs": {"core_hours": 807.2, "card_hours": 0.3}}}